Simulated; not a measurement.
{"series": "On fluorides and fluorinated surfaces, a metal atom takes as many HCOO as its valence", "what_changes": "the surface", "about": "These values are gathered from the members' own records, and the series may have further members that aren't given here. A pair of members is compared in the methods that have both. The methods disagree on it if two put it in opposite orders, each by more than any stated margin, and it's otherwise too close to tell if one is within that margin. Signs are counted likewise. A percentage is null where the mean size is within the margin. Agreement between methods doesn't show that they're right.", "quantities": [{"quantity": "the energy to take up the last ligand from its acid, in eV", "methods_and_checks": ["A model of a step in thermal atomic layer etching. Materials and reagents are varied systematically, so this pair needn't be a known or workable etch. Each value is the energy of its equation's right side less the left, so a large positive one is a very unfavourable step. What isn't in square brackets is a gas. Each gas is the one written molecule, though some would condense or form dimers, as those of Al and Ga do strongly. Plane-wave PAW DFT, with no zero-point terms. Learned potentials proposed the structures, r²SCAN+rVV10 converged them, and any other method is a single point on those. RPBE has no dispersion term, so can put a state that dispersion binds, as it does a large adsorbed molecule, far too high. This sort missed our check against the temperatures at which chlorosilanes and TiCl₄ begin to etch fluoride powders, which tests only an order. Over 17 cases, the energy of an atom's whole removal from one flat face in r²SCAN+rVV10 put 28 of 38 like pairs (74%) in the measured order, where the mark was 75% and chance gives 50%. Those cases rest on seven slabs, and no other ligand or sort of surface was tested. With two or more ligands on the atom, one search alone can miss a far lower form. "], "members": [{"member": "BaF₂(111)", "note": "[Ba with 1 HCOO] + HCOOH → [Ba with 2 HCOO] + HF.", "r²SCAN+rVV10": 0.15, "HSE06-D3(BJ)": 0.09, "rev-vdW-DF2": 0.19, "RPBE": 0.45, "ωB97M-V": 0.11}, {"member": "CaF₂(111)", "note": "[Ca with 1 HCOO] + HCOOH → [Ca with 2 HCOO] + HF.", "r²SCAN+rVV10": 0.1, "HSE06-D3(BJ)": 0.06, "rev-vdW-DF2": 0.16, "RPBE": 0.48, "ωB97M-V": 0.09}, {"member": "CdF₂(111)", "note": "[Cd with 1 HCOO] + HCOOH → [Cd with 2 HCOO] + HF. By a learned potential, the surface with 2 HCOO on its Cd atom and 2 F fewer is metastable by about 1.3 eV.", "r²SCAN+rVV10": -0.28, "HSE06-D3(BJ)": -0.31, "rev-vdW-DF2": -0.2, "RPBE": 0.22, "ωB97M-V": -0.27}, {"member": "GaF₃(01-12) at its fivefold site", "note": "[Ga with 2 HCOO] + HCOOH → [Ga with 3 HCOO] + HF. By a learned potential, the surface with 3 HCOO on its Ga atom and 3 F fewer is metastable by about 1.3 eV.", "r²SCAN+rVV10": 0.29, "HSE06-D3(BJ)": 0.46, "rev-vdW-DF2": 0.41, "RPBE": 1.13, "ωB97M-V": 0.26}, {"member": "GaF₃(01-12) at its sixfold site", "note": "[Ga with 2 HCOO] + HCOOH → [Ga with 3 HCOO] + HF. By a learned potential, the surface with 3 HCOO on its Ga atom and 3 F fewer is metastable by about 1.0 eV.", "r²SCAN+rVV10": -0.02, "HSE06-D3(BJ)": 0.1, "rev-vdW-DF2": 0.09, "RPBE": 0.7, "ωB97M-V": -0.01}, {"member": "GaF₃(01-12) with one added GaF₃ unit", "note": "[Ga with 2 HCOO] + HCOOH → [Ga with 3 HCOO] + HF. By a learned potential, the surface with 2 HCOO on its Ga atom and 2 F fewer is metastable by about 0.4 eV.", "r²SCAN+rVV10": -0.62, "HSE06-D3(BJ)": -0.52, "rev-vdW-DF2": -0.5, "RPBE": 0.08, "ωB97M-V": -0.63}, {"member": "HfF₄(100)", "note": "[Hf with 3 HCOO] + HCOOH → [Hf with 4 HCOO] + HF. By a learned potential, the surface with 4 HCOO on its Hf atom and 4 F fewer is metastable by about 0.7 eV.", "r²SCAN+rVV10": 0.64, "HSE06-D3(BJ)": 0.79, "rev-vdW-DF2": 0.72, "RPBE": 1.35, "ωB97M-V": 0.57}, {"member": "HfF₄(100) with one added HfF₄ unit", "note": "[Hf with 3 HCOO] + HCOOH → [Hf with 4 HCOO] + HF. It starts from a rebuilt surface, 0.09 eV below the prepared one in r²SCAN+rVV10, in which the Hf atom has 6 F as neighbours. HSE06-D3(BJ), rev-vdW-DF2 and above all RPBE put the prepared surface below the rebuilt one, which shifts their values wherever only one side is rebuilt.", "r²SCAN+rVV10": 0.12, "rev-vdW-DF2": 0.16, "RPBE": 0.65, "ωB97M-V": 0.09}, {"member": "InF₃(01-12)", "note": "[In with 2 HCOO] + HCOOH → [In with 3 HCOO] + HF. By a learned potential, the surface with 3 HCOO on its In atom and 3 F fewer is metastable by about 0.7 eV.", "r²SCAN+rVV10": 0.1, "HSE06-D3(BJ)": 0.11, "rev-vdW-DF2": 0.13, "RPBE": 0.58, "ωB97M-V": 0.1}, {"member": "LaF₃(0001)", "note": "[La with 2 HCOO] + HCOOH → [La with 3 HCOO] + HF.", "r²SCAN+rVV10": -0.04, "HSE06-D3(BJ)": -0.07, "rev-vdW-DF2": 0.04, "RPBE": 0.48, "ωB97M-V": -0.1}, {"member": "LiF(100)", "note": "[surface] + HCOOH → [Li with 1 HCOO] + HF.", "r²SCAN+rVV10": 0.59, "HSE06-D3(BJ)": 0.49, "rev-vdW-DF2": 0.63, "RPBE": 0.85, "ωB97M-V": 0.58}, {"member": "MgF₂(110)", "note": "[Mg with 1 HCOO] + HCOOH → [Mg with 2 HCOO] + HF. By a learned potential, the surface with 2 HCOO on its Mg atom and 2 F fewer is metastable by about 0.5 eV.", "r²SCAN+rVV10": 0.2, "HSE06-D3(BJ)": 0.22, "rev-vdW-DF2": 0.33, "RPBE": 0.84, "ωB97M-V": 0.15}, {"member": "NiF₂(110)", "note": "[Ni with 1 HCOO] + HCOOH → [Ni with 2 HCOO] + HF. With 2 HCOO, a form with a ligand on a neighbouring atom may lie lower.", "r²SCAN+rVV10": -0.39, "HSE06-D3(BJ)": -0.25, "rev-vdW-DF2": -0.36, "RPBE": 0.25, "ωB97M-V": -0.35}, {"member": "ScF₃(100) at its fivefold site", "note": "[Sc with 2 HCOO] + HCOOH → [Sc with 3 HCOO] + HF. By a learned potential, the surface with 3 HCOO on its Sc atom and 3 F fewer is metastable by about 1.1 eV. Its own record lists a doubt.", "r²SCAN+rVV10": 0.06, "HSE06-D3(BJ)": 0.23, "rev-vdW-DF2": 0.23, "RPBE": 0.82, "ωB97M-V": 0.05}, {"member": "ScF₃(100) at its sixfold site", "note": "[Sc with 2 HCOO] + HCOOH → [Sc with 3 HCOO] + HF. By a learned potential, the surface with 3 HCOO on its Sc atom and 3 F fewer is metastable by about 0.7 eV. Its own record lists a doubt.", "r²SCAN+rVV10": 0.09, "HSE06-D3(BJ)": 0.12, "rev-vdW-DF2": 0.2, "RPBE": 0.69, "ωB97M-V": 0.1}, {"member": "SnF₄(001)", "note": "[Sn with 3 HCOO] + HCOOH → [Sn with 4 HCOO] + HF. By a learned potential, the surface with 4 HCOO on its Sn atom and 4 F fewer is metastable by about 0.3 eV.", "r²SCAN+rVV10": -0.18, "rev-vdW-DF2": -0.24, "RPBE": 0.08, "ωB97M-V": -0.17}, {"member": "SrF₂(111)", "note": "[Sr with 1 HCOO] + HCOOH → [Sr with 2 HCOO] + HF.", "HSE06-D3(BJ)": 0.08, "rev-vdW-DF2": 0.19, "RPBE": 0.47, "ωB97M-V": 0.11}, {"member": "YF₃(010)", "note": "[Y with 2 HCOO] + HCOOH → [Y with 3 HCOO] + HF.", "r²SCAN+rVV10": -0.11, "HSE06-D3(BJ)": -0.1, "rev-vdW-DF2": -0.02, "RPBE": 0.46, "ωB97M-V": -0.16}, {"member": "ZnF₂(110)", "note": "[Zn with 1 HCOO] + HCOOH → [Zn with 2 HCOO] + HF. By a learned potential, the surface with 2 HCOO on its Zn atom and 2 F fewer is metastable by about 0.2 eV.", "r²SCAN+rVV10": -0.17, "HSE06-D3(BJ)": -0.06, "rev-vdW-DF2": -0.04, "RPBE": 0.55, "ωB97M-V": -0.16}, {"member": "ZnF₂(110) with one added ZnF₂ unit", "note": "[Zn with 1 HCOO] + HCOOH → [Zn with 2 HCOO] + HF. With 2 HCOO, the Zn atom has moved 2.8 Å from its site.", "r²SCAN+rVV10": -0.54, "HSE06-D3(BJ)": -0.48, "rev-vdW-DF2": -0.42, "RPBE": 0.06, "ωB97M-V": -0.53}, {"member": "amorphous AlF₃", "note": "[Al with 2 HCOO] + HCOOH → [Al with 3 HCOO] + HF. With 2 HCOO, 1 of the surface's own F has gone to a new site, and that state's energy includes this, on which the methods can differ much. With 3 HCOO, 1 of the surface's own F has gone to a new site, and that state's energy includes this, on which the methods can differ much. Its own record lists a doubt.", "r²SCAN+rVV10": 0.58, "HSE06-D3(BJ)": 0.54, "rev-vdW-DF2": 0.59, "RPBE": 1.0, "ωB97M-V": 0.52}, {"member": "amorphous AlOF", "note": "[Al with 2 HCOO] + HCOOH → [Al with 3 HCOO] + HF. It starts from a rebuilt surface, 0.21 eV below the prepared one in r²SCAN+rVV10, in which the Al atom has 4 F and 2 O as neighbours. An O and an F have also traded sites about 5 Å from that atom, which gives 0.05 eV of that gain. With 2 HCOO, 1 of the surface's own O has changed site. That state's energy includes this, on which the methods can differ much. With 3 HCOO, 1 of the surface's own O has changed site. That state's energy includes this, on which the methods can differ much. By a learned potential, the surface with 2 HCOO on its Al atom and 2 F fewer is metastable by about 0.2 eV. Its own record lists a doubt.", "r²SCAN+rVV10": 0.68, "HSE06-D3(BJ)": 0.66, "rev-vdW-DF2": 0.73, "RPBE": 1.25, "ωB97M-V": 0.62}, {"member": "amorphous Al₂O₃ with 7.2 F per nm²", "note": "[Al with 2 HCOO] + HCOOH → [Al with 3 HCOO] + HF. With 2 HCOO, the Al atom has moved 2.9 Å from its site. With 3 HCOO, the Al atom has moved 3.0 Å from its site. The whole face can rebuild to a lower form. Its own record lists a doubt.", "r²SCAN+rVV10": 0.13, "HSE06-D3(BJ)": 0.13, "rev-vdW-DF2": 0.32, "ωB97M-V": 0.06}, {"member": "amorphous GaF₃", "note": "[Ga with 2 HCOO] + HCOOH → [Ga with 3 HCOO] + HF. Its own record lists a doubt.", "r²SCAN+rVV10": 0.08, "HSE06-D3(BJ)": 0.05, "rev-vdW-DF2": 0.08, "RPBE": 0.58, "ωB97M-V": 0.03}, {"member": "amorphous HfF₄", "note": "[Hf with 3 HCOO] + HCOOH → [Hf with 4 HCOO] + HF. Its own record lists a doubt.", "r²SCAN+rVV10": 0.05, "HSE06-D3(BJ)": 0.11, "rev-vdW-DF2": 0.15, "RPBE": 0.64, "ωB97M-V": 0.0}, {"member": "amorphous HfOF₂", "note": "[Hf with 3 HCOO] + HCOOH → [Hf with 4 HCOO] + HF. It starts from a rebuilt surface, 0.24 eV below the prepared one in r²SCAN+rVV10, in which the Hf atom has moved 2.1 Å and has 6 F and 1 O as neighbours. With 3 HCOO, the Hf atom has moved 2.3 Å from its place in the rebuilt surface. With 4 HCOO, the Hf atom has moved 2.5 Å from its place in the rebuilt surface. Its own record lists a doubt.", "r²SCAN+rVV10": -0.02, "HSE06-D3(BJ)": 0.06, "rev-vdW-DF2": 0.1, "RPBE": 0.8, "ωB97M-V": -0.05}, {"member": "amorphous HfO₂ with 6.7 F per nm²", "note": "[Hf with 3 HCOO] + HCOOH → [Hf with 4 HCOO] + HF. It starts from a rebuilt surface, 0.21 eV below the prepared one in r²SCAN+rVV10, in which the Hf atom has 5 F and 1 O as neighbours. An O and an F beside that atom have traded sites. With 3 HCOO, 1 of the surface's own O has changed site. That state's energy includes this, on which the methods can differ much. With 4 HCOO, 1 of the surface's own O has changed site. That state's energy includes this, on which the methods can differ much. By a learned potential, the surface with 4 HCOO on its Hf atom and 4 F fewer is metastable by about 0.3 eV. The whole face can rebuild to a lower form. Its own record lists a doubt.", "r²SCAN+rVV10": 0.12, "HSE06-D3(BJ)": 0.1, "rev-vdW-DF2": 0.16, "RPBE": 0.76, "ωB97M-V": 0.09}, {"member": "fluorinated anatase TiO₂(101), with 10.3 F per nm²", "note": "[Ti with 3 HCOO] + HCOOH → [Ti with 4 HCOO] + HF. With 3 HCOO, 1 of the surface's own O has changed site. That state's energy includes this, on which the methods can differ much. With 3 HCOO, the Ti atom has moved 2.8 Å from its site, and is already partly removed. With 4 HCOO, 1 of the surface's own O has changed site. That state's energy includes this, on which the methods can differ much. With 4 HCOO, the Ti atom has moved 2.9 Å from its site, and is already partly removed.", "r²SCAN+rVV10": 0.27, "HSE06-D3(BJ)": 0.31, "rev-vdW-DF2": 0.35, "RPBE": 0.66, "ωB97M-V": 0.27}, {"member": "fluorinated bixbyite In₂O₃(111), with 3.4 F per nm²", "note": "[In with 2 HCOO] + HCOOH → [In with 3 HCOO] + HF. By a learned potential, the surface with 3 HCOO on its In atom and 3 F fewer is metastable by about 1.6 eV.", "r²SCAN+rVV10": 0.0, "HSE06-D3(BJ)": -0.04, "rev-vdW-DF2": 0.11, "RPBE": 0.59, "ωB97M-V": -0.06}, {"member": "fluorinated bixbyite Y₂O₃(111), with 3.1 F per nm²", "note": "[Y with 2 HCOO] + HCOOH → [Y with 3 HCOO] + HF. By a learned potential, the surface with 2 HCOO on its Y atom and 2 F fewer is metastable by about 0.6 eV.", "HSE06-D3(BJ)": 0.08, "rev-vdW-DF2": 0.19, "RPBE": 0.57, "ωB97M-V": 0.11}, {"member": "fluorinated monoclinic HfO₂(-111), with 18.3 F per nm²", "note": "[Hf with 3 HCOO] + HCOOH → [Hf with 4 HCOO] + HF. It starts from a rebuilt surface, 1.19 eV below the prepared one in r²SCAN+rVV10, in which the Hf atom has already come out onto the surface, 6.3 Å from its site, and has 6 F as neighbours. An O and an F have also traded sites 8 Å from that atom, which gives 0.2 eV of that gain. With 3 HCOO, 1 of the surface's own O has changed site. That state's energy includes this, on which the methods can differ much. With 3 HCOO, the Hf atom has moved 5.7 Å from its place in the rebuilt surface. With 4 HCOO, 1 of the surface's own O has changed site. That state's energy includes this, on which the methods can differ much. With 4 HCOO, the Hf atom has moved 5.6 Å from its place in the rebuilt surface. The whole face can rebuild to a lower form. Its own record lists a doubt.", "r²SCAN+rVV10": -0.32, "HSE06-D3(BJ)": -0.34, "rev-vdW-DF2": -0.21, "RPBE": 0.38, "ωB97M-V": -0.4}, {"member": "fluorinated monoclinic ZrO₂(-111), with 18.0 F per nm²", "note": "[Zr with 3 HCOO] + HCOOH → [Zr with 4 HCOO] + HF. It starts from a rebuilt surface, 0.85 eV below the prepared one in r²SCAN+rVV10, in which the Zr atom has already come out onto the surface, 6.4 Å from its site, and has 6 F as neighbours. An O and an F have also traded sites 8 Å from that atom, which gives 0.2 eV of that gain. With 3 HCOO, 1 of the surface's own O has changed site. That state's energy includes this, on which the methods can differ much. With 3 HCOO, the Zr atom has moved 5.7 Å from its place in the rebuilt surface. With 4 HCOO, 1 of the surface's own O has changed site. That state's energy includes this, on which the methods can differ much. With 4 HCOO, the Zr atom has moved 5.7 Å from its place in the rebuilt surface. The whole face can rebuild to a lower form. Its own record lists a doubt.", "r²SCAN+rVV10": -0.3, "HSE06-D3(BJ)": -0.3, "rev-vdW-DF2": -0.18, "RPBE": 0.42, "ωB97M-V": -0.36}, {"member": "fluorinated rutile SnO₂(110), with 9.3 F per nm²", "note": "[Sn with 3 HCOO] + HCOOH → [Sn with 4 HCOO] + HF. With 4 HCOO, 2 of the surface's own O have changed site. That state's energy includes this, on which the methods can differ much. With 4 HCOO, the Sn atom has moved 6.0 Å from its site, and is already partly removed. By a learned potential, the surface with 4 HCOO on its Sn atom and 4 F fewer is metastable by about 4.0 eV. Its own record lists a doubt.", "r²SCAN+rVV10": 0.7, "HSE06-D3(BJ)": 0.45, "rev-vdW-DF2": 0.61, "RPBE": 0.09, "ωB97M-V": 0.58}, {"member": "fluorinated wurtzite ZnO(10-10), with 11.9 F per nm²", "note": "[Zn with 1 HCOO] + HCOOH → [Zn with 2 HCOO] + HF. With 1 HCOO, 1 of the surface's own O has changed site. That state's energy includes this, on which the methods can differ much. With 1 HCOO, the Zn atom has moved 4.7 Å from its site, and is already partly removed. With 2 HCOO, 1 of the surface's own O has changed site. That state's energy includes this, on which the methods can differ much. With 2 HCOO, the Zn atom has moved 4.3 Å from its site, and is already partly removed. The whole face can rebuild to a lower form.", "r²SCAN+rVV10": -0.56, "HSE06-D3(BJ)": -0.45, "rev-vdW-DF2": -0.35, "RPBE": 0.19, "ωB97M-V": -0.55}, {"member": "fluorinated α-Al₂O₃(0001), with 10.2 F per nm²", "note": "[Al with 2 HCOO] + HCOOH → [Al with 3 HCOO] + HF. It starts from a rebuilt surface, 0.97 eV below the prepared one in r²SCAN+rVV10, in which the Al atom has moved 5.5 Å and has 3 F and 3 O as neighbours. Its own record lists a doubt.", "r²SCAN+rVV10": 0.28, "HSE06-D3(BJ)": 0.35, "rev-vdW-DF2": 0.39, "ωB97M-V": 0.24}, {"member": "fluorinated α-Al₂O₃(0001), with 15.3 F per nm²", "note": "[Al with 2 HCOO] + HCOOH → [Al with 3 HCOO] + HF. With 3 HCOO, the Al atom has moved 1.7 Å from its site, and is already partly removed. Its own record lists a doubt.", "r²SCAN+rVV10": -0.26, "HSE06-D3(BJ)": -0.08, "rev-vdW-DF2": -0.29, "RPBE": 0.17, "ωB97M-V": -0.34}, {"member": "fluorinated β-Ga₂O₃(010), with 11.6 F per nm²", "note": "[Ga with 2 HCOO] + HCOOH → [Ga with 3 HCOO] + HF. By a learned potential, the surface with 3 HCOO on its Ga atom and 3 F fewer is metastable by about 0.9 eV. The whole face can rebuild to a lower form.", "r²SCAN+rVV10": 0.09, "HSE06-D3(BJ)": 0.12, "rev-vdW-DF2": 0.17, "RPBE": 0.6, "ωB97M-V": 0.1}, {"member": "α-AlF₃(01-12) at its fivefold site", "note": "[Al with 2 HCOO] + HCOOH → [Al with 3 HCOO] + HF. With 3 HCOO, 1 of the surface's own F has gone to a new site, and that state's energy includes this, on which the methods can differ much. By a learned potential, the surface with 3 HCOO on its Al atom and 3 F fewer is metastable by about 2.1 eV.", "r²SCAN+rVV10": 0.67, "HSE06-D3(BJ)": 0.74, "rev-vdW-DF2": 0.78, "ωB97M-V": 0.63}, {"member": "α-AlF₃(01-12) at its sixfold site", "note": "[Al with 2 HCOO] + HCOOH → [Al with 3 HCOO] + HF. By a learned potential, the surface with 2 HCOO on its Al atom and 2 F fewer is metastable by about 0.8 eV.", "r²SCAN+rVV10": 0.19, "HSE06-D3(BJ)": 0.28, "rev-vdW-DF2": 0.29, "RPBE": 0.88, "ωB97M-V": 0.16}, {"member": "α-AlF₃(01-12) with one added AlF₃ unit", "note": "[Al with 2 HCOO] + HCOOH → [Al with 3 HCOO] + HF. With 2 HCOO, the Al atom has moved 3.7 Å from its site. With 3 HCOO, the Al atom has moved 3.7 Å from its site.", "r²SCAN+rVV10": -0.45, "HSE06-D3(BJ)": -0.39, "rev-vdW-DF2": -0.36, "RPBE": 0.18, "ωB97M-V": -0.51}, {"member": "α-AlF₃(11-20)", "note": "[Al with 2 HCOO] + HCOOH → [Al with 3 HCOO] + HF. By a learned potential, the surface with 3 HCOO on its Al atom and 3 F fewer is metastable by about 0.3 eV.", "r²SCAN+rVV10": -0.16, "HSE06-D3(BJ)": -0.13, "rev-vdW-DF2": -0.05, "RPBE": 0.4, "ωB97M-V": -0.18}, {"member": "β-PbF₂(111)", "note": "No reliable value was found."}, {"member": "β-ZrF₄(-111)", "note": "[Zr with 3 HCOO] + HCOOH → [Zr with 4 HCOO] + HF. By a learned potential, the surface with 4 HCOO on its Zr atom and 4 F fewer is metastable by about 0.2 eV.", "r²SCAN+rVV10": 0.24, "HSE06-D3(BJ)": 0.06, "ωB97M-V": 0.25}, {"member": "β-ZrF₄(100)", "note": "[Zr with 3 HCOO] + HCOOH → [Zr with 4 HCOO] + HF. By a learned potential, the surface with 4 HCOO on its Zr atom and 4 F fewer is metastable by about 1.4 eV.", "r²SCAN+rVV10": 0.59, "HSE06-D3(BJ)": 0.78, "rev-vdW-DF2": 0.69, "RPBE": 1.33, "ωB97M-V": 0.59}, {"member": "β-ZrF₄(100) with one added ZrF₄ unit", "note": "[Zr with 3 HCOO] + HCOOH → [Zr with 4 HCOO] + HF. It starts from a rebuilt surface, 0.06 eV below the prepared one in r²SCAN+rVV10, in which the Zr atom has 6 F as neighbours. HSE06-D3(BJ), rev-vdW-DF2 and above all RPBE put the prepared surface below the rebuilt one, which shifts their values wherever only one side is rebuilt.", "r²SCAN+rVV10": 0.12, "HSE06-D3(BJ)": 0.15, "rev-vdW-DF2": 0.16, "RPBE": 0.64, "ωB97M-V": 0.1}]}, {"quantity": "the energy for the atom to leave with its ligands, in eV", "methods_and_checks": ["A model of a step in thermal atomic layer etching. Materials and reagents are varied systematically, so this pair needn't be a known or workable etch. Each value is the energy of its equation's right side less the left, so a large positive one is a very unfavourable step. What isn't in square brackets is a gas. Each gas is the one written molecule, though some would condense or form dimers, as those of Al and Ga do strongly. Plane-wave PAW DFT, with no zero-point terms. Learned potentials proposed the structures, r²SCAN+rVV10 converged them, and any other method is a single point on those. RPBE has no dispersion term, so can put a state that dispersion binds, as it does a large adsorbed molecule, far too high. This sort missed our check against the temperatures at which chlorosilanes and TiCl₄ begin to etch fluoride powders, which tests only an order. Over 17 cases, the energy of an atom's whole removal from one flat face in r²SCAN+rVV10 put 28 of 38 like pairs (74%) in the measured order, where the mark was 75% and chance gives 50%. Those cases rest on seven slabs, and no other ligand or sort of surface was tested. With two or more ligands on the atom, one search alone can miss a far lower form. "], "members": [{"member": "BaF₂(111)", "note": "[Ba with 2 HCOO] → [vacancy] + Ba(HCOO)₂.", "r²SCAN+rVV10": 5.25, "HSE06-D3(BJ)": 5.17, "rev-vdW-DF2": 4.78, "RPBE": 3.21, "ωB97M-V": 5.38}, {"member": "CaF₂(111)", "note": "[Ca with 2 HCOO] → [vacancy] + Ca(HCOO)₂.", "r²SCAN+rVV10": 5.47, "HSE06-D3(BJ)": 5.44, "rev-vdW-DF2": 4.89, "RPBE": 3.27, "ωB97M-V": 5.54}, {"member": "CdF₂(111)", "note": "[Cd with 2 HCOO] → [vacancy] + Cd(HCOO)₂. By a learned potential, the surface with 2 HCOO on its Cd atom and 2 F fewer is metastable by about 1.3 eV.", "r²SCAN+rVV10": 4.48, "HSE06-D3(BJ)": 4.02, "rev-vdW-DF2": 3.48, "RPBE": 1.51, "ωB97M-V": 4.41}, {"member": "GaF₃(01-12) at its fivefold site", "note": "[Ga with 3 HCOO] → [vacancy] + Ga(HCOO)₃. By a learned potential, the surface with 3 HCOO on its Ga atom and 3 F fewer is metastable by about 1.3 eV. In r²SCAN+rVV10 the vacancy can heal by 1.1 eV.", "r²SCAN+rVV10": 5.27, "HSE06-D3(BJ)": 4.43, "rev-vdW-DF2": 3.98, "RPBE": 1.02, "ωB97M-V": 5.17}, {"member": "GaF₃(01-12) at its sixfold site", "note": "[Ga with 3 HCOO] → [vacancy] + Ga(HCOO)₃. By a learned potential, the surface with 3 HCOO on its Ga atom and 3 F fewer is metastable by about 1.0 eV. In r²SCAN+rVV10 the vacancy can heal by 1.0 eV.", "r²SCAN+rVV10": 5.55, "HSE06-D3(BJ)": 4.8, "rev-vdW-DF2": 4.29, "RPBE": 1.45, "ωB97M-V": 5.35}, {"member": "GaF₃(01-12) with one added GaF₃ unit", "note": "[Ga with 3 HCOO] → [vacancy] + Ga(HCOO)₃.", "r²SCAN+rVV10": 4.15, "HSE06-D3(BJ)": 3.67, "rev-vdW-DF2": 3.27, "RPBE": 1.15, "ωB97M-V": 4.12}, {"member": "HfF₄(100)", "note": "[Hf with 4 HCOO] → [vacancy] + Hf(HCOO)₄. By a learned potential, the surface with 4 HCOO on its Hf atom and 4 F fewer is metastable by about 0.7 eV.", "r²SCAN+rVV10": 4.89, "HSE06-D3(BJ)": 4.28, "rev-vdW-DF2": 3.65, "RPBE": 0.11, "ωB97M-V": 5.07}, {"member": "HfF₄(100) with one added HfF₄ unit", "note": "[Hf with 4 HCOO] → [vacancy] + Hf(HCOO)₄. It starts from a rebuilt surface, 0.09 eV below the prepared one in r²SCAN+rVV10, in which the Hf atom has 6 F as neighbours. HSE06-D3(BJ), rev-vdW-DF2 and above all RPBE put the prepared surface below the rebuilt one, which shifts their values wherever only one side is rebuilt.", "r²SCAN+rVV10": 3.87, "HSE06-D3(BJ)": 3.55, "rev-vdW-DF2": 3.1, "RPBE": 0.56, "ωB97M-V": 4.03}, {"member": "InF₃(01-12)", "note": "[In with 3 HCOO] → [vacancy] + In(HCOO)₃. By a learned potential, the surface with 3 HCOO on its In atom and 3 F fewer is metastable by about 0.7 eV.", "r²SCAN+rVV10": 4.04, "HSE06-D3(BJ)": 3.66, "rev-vdW-DF2": 3.13, "RPBE": 0.95, "ωB97M-V": 3.95}, {"member": "LaF₃(0001)", "note": "[La with 3 HCOO] → [vacancy] + La(HCOO)₃.", "r²SCAN+rVV10": 6.28, "HSE06-D3(BJ)": 5.98, "rev-vdW-DF2": 5.33, "RPBE": 2.29, "ωB97M-V": 6.59}, {"member": "LiF(100)", "note": "[Li with 1 HCOO] → [vacancy] + Li(HCOO).", "r²SCAN+rVV10": 3.15, "HSE06-D3(BJ)": 3.27, "rev-vdW-DF2": 2.8, "RPBE": 2.05, "ωB97M-V": 3.07}, {"member": "MgF₂(110)", "note": "[Mg with 2 HCOO] → [vacancy] + Mg(HCOO)₂. By a learned potential, the surface with 2 HCOO on its Mg atom and 2 F fewer is metastable by about 0.5 eV. In r²SCAN+rVV10 the vacancy can heal by 1.0 eV.", "r²SCAN+rVV10": 5.5, "HSE06-D3(BJ)": 5.21, "rev-vdW-DF2": 4.66, "RPBE": 2.81, "ωB97M-V": 5.37}, {"member": "NiF₂(110)", "note": "[Ni with 2 HCOO] → [vacancy] + Ni(HCOO)₂. With 2 HCOO, a form with a ligand on a neighbouring atom may lie lower. In r²SCAN+rVV10 another spin of Ni(HCOO)₂ lies within 0.3 eV, which the other methods didn't calculate and may prefer. In r²SCAN+rVV10 the vacancy can heal by 0.9 eV. HSE06-D3(BJ) is less sure here.", "r²SCAN+rVV10": 5.87, "HSE06-D3(BJ)": 5.22, "rev-vdW-DF2": 4.58, "RPBE": 2.31, "ωB97M-V": 5.86}, {"member": "ScF₃(100) at its fivefold site", "note": "[Sc with 3 HCOO] → [vacancy] + Sc(HCOO)₃. By a learned potential, the surface with 3 HCOO on its Sc atom and 3 F fewer is metastable by about 1.1 eV. In r²SCAN+rVV10 the vacancy can heal by 0.5 eV. Its own record lists a doubt.", "r²SCAN+rVV10": 5.61, "HSE06-D3(BJ)": 5.82, "rev-vdW-DF2": 5.11, "RPBE": 3.76, "ωB97M-V": 5.74}, {"member": "ScF₃(100) at its sixfold site", "note": "[Sc with 3 HCOO] → [vacancy] + Sc(HCOO)₃. By a learned potential, the surface with 3 HCOO on its Sc atom and 3 F fewer is metastable by about 0.7 eV. Its own record lists a doubt.", "r²SCAN+rVV10": 5.02, "HSE06-D3(BJ)": 5.39, "rev-vdW-DF2": 4.59, "RPBE": 3.36, "ωB97M-V": 5.08}, {"member": "SnF₄(001)", "note": "[Sn with 4 HCOO] → [vacancy] + Sn(HCOO)₄. By a learned potential, the surface with 4 HCOO on its Sn atom and 4 F fewer is metastable by about 0.3 eV.", "r²SCAN+rVV10": 4.05, "HSE06-D3(BJ)": 3.59, "rev-vdW-DF2": 3.0, "RPBE": 0.49, "ωB97M-V": 3.99}, {"member": "SrF₂(111)", "note": "[Sr with 2 HCOO] → [vacancy] + Sr(HCOO)₂.", "r²SCAN+rVV10": 5.66, "HSE06-D3(BJ)": 5.63, "rev-vdW-DF2": 5.16, "RPBE": 3.63, "ωB97M-V": 5.73}, {"member": "YF₃(010)", "note": "[Y with 3 HCOO] → [vacancy] + Y(HCOO)₃.", "r²SCAN+rVV10": 6.4, "HSE06-D3(BJ)": 5.75, "rev-vdW-DF2": 5.35, "RPBE": 2.21, "ωB97M-V": 6.58}, {"member": "ZnF₂(110)", "note": "[Zn with 2 HCOO] → [vacancy] + Zn(HCOO)₂. By a learned potential, the surface with 2 HCOO on its Zn atom and 2 F fewer is metastable by about 0.2 eV. In r²SCAN+rVV10 the vacancy can heal by 0.7 eV.", "r²SCAN+rVV10": 4.29, "HSE06-D3(BJ)": 3.68, "rev-vdW-DF2": 3.28, "RPBE": 1.12, "ωB97M-V": 4.12}, {"member": "ZnF₂(110) with one added ZnF₂ unit", "note": "[Zn with 2 HCOO] → [vacancy] + Zn(HCOO)₂. With 2 HCOO, the Zn atom has moved 2.8 Å from its site.", "r²SCAN+rVV10": 3.18, "HSE06-D3(BJ)": 2.75, "rev-vdW-DF2": 2.44, "RPBE": 0.76, "ωB97M-V": 3.03}, {"member": "amorphous AlF₃", "note": "[Al with 3 HCOO] → [vacancy] + Al(HCOO)₃. With 3 HCOO, 1 of the surface's own F has gone to a new site, and that state's energy includes this, on which the methods can differ much. Its own record lists a doubt.", "r²SCAN+rVV10": 4.61, "HSE06-D3(BJ)": 4.23, "rev-vdW-DF2": 3.94, "RPBE": 1.84, "ωB97M-V": 4.55}, {"member": "amorphous AlOF", "note": "[Al with 3 HCOO] → [vacancy] + Al(HCOO)₃. It starts from a rebuilt surface, 0.21 eV below the prepared one in r²SCAN+rVV10, in which the Al atom has 4 F and 2 O as neighbours. An O and an F have also traded sites about 5 Å from that atom, which gives 0.05 eV of that gain. With 3 HCOO, 1 of the surface's own O has changed site. That state's energy includes this, on which the methods can differ much. Around the vacancy, 1 of the surface's own O has changed site. That state's energy includes this, on which the methods can differ much. In r²SCAN+rVV10 the vacancy can heal by 0.8 eV. Its own record lists a doubt.", "r²SCAN+rVV10": 5.38, "HSE06-D3(BJ)": 5.12, "rev-vdW-DF2": 4.4, "RPBE": 1.63, "ωB97M-V": 5.38}, {"member": "amorphous Al₂O₃ with 7.2 F per nm²", "note": "[Al with 3 HCOO] → [vacancy] + Al(HCOO)₃. With 3 HCOO, the Al atom has moved 3.0 Å from its site. The whole face can rebuild to a lower form. Its own record lists a doubt.", "r²SCAN+rVV10": 3.74, "HSE06-D3(BJ)": 3.6, "rev-vdW-DF2": 3.13, "ωB97M-V": 3.81}, {"member": "amorphous GaF₃", "note": "[Ga with 3 HCOO] → [vacancy] + Ga(HCOO)₃. In r²SCAN+rVV10 the vacancy can heal by 0.1 eV. Its own record lists a doubt.", "r²SCAN+rVV10": 3.02, "HSE06-D3(BJ)": 2.79, "rev-vdW-DF2": 2.37, "RPBE": 0.82, "ωB97M-V": 3.02}, {"member": "amorphous HfF₄", "note": "[Hf with 4 HCOO] → [vacancy] + Hf(HCOO)₄. Its own record lists a doubt.", "r²SCAN+rVV10": 4.19, "HSE06-D3(BJ)": 3.94, "rev-vdW-DF2": 3.36, "ωB97M-V": 4.36}, {"member": "amorphous HfOF₂", "note": "[Hf with 4 HCOO] → [vacancy] + Hf(HCOO)₄. It starts from a rebuilt surface, 0.24 eV below the prepared one in r²SCAN+rVV10, in which the Hf atom has moved 2.1 Å and has 6 F and 1 O as neighbours. With 4 HCOO, the Hf atom has moved 2.5 Å from its place in the rebuilt surface. Its own record lists a doubt.", "r²SCAN+rVV10": 4.42, "HSE06-D3(BJ)": 4.06, "rev-vdW-DF2": 3.49, "RPBE": 0.5, "ωB97M-V": 4.57}, {"member": "amorphous HfO₂ with 6.7 F per nm²", "note": "[Hf with 4 HCOO] → [vacancy] + Hf(HCOO)₄. It starts from a rebuilt surface, 0.21 eV below the prepared one in r²SCAN+rVV10, in which the Hf atom has 5 F and 1 O as neighbours. An O and an F beside that atom have traded sites. With 4 HCOO, 1 of the surface's own O has changed site. That state's energy includes this, on which the methods can differ much. Around the vacancy, 1 of the surface's own O has changed site. That state's energy includes this, on which the methods can differ much. By a learned potential, the surface with 4 HCOO on its Hf atom and 4 F fewer is metastable by about 0.3 eV. The whole face can rebuild to a lower form. Its own record lists a doubt.", "r²SCAN+rVV10": 5.54, "HSE06-D3(BJ)": 5.38, "rev-vdW-DF2": 4.6, "RPBE": 1.69, "ωB97M-V": 5.74}, {"member": "fluorinated anatase TiO₂(101), with 10.3 F per nm²", "note": "[Ti with 4 HCOO] → [vacancy] + Ti(HCOO)₄. With 4 HCOO, 1 of the surface's own O has changed site. That state's energy includes this, on which the methods can differ much. With 4 HCOO, the Ti atom has moved 2.9 Å from its site, and is already partly removed. Around the vacancy, 1 of the surface's own O has changed site. That state's energy includes this, on which the methods can differ much.", "r²SCAN+rVV10": 3.72, "HSE06-D3(BJ)": 4.01, "rev-vdW-DF2": 3.21, "RPBE": 1.45, "ωB97M-V": 3.92}, {"member": "fluorinated bixbyite In₂O₃(111), with 3.4 F per nm²", "note": "[In with 3 HCOO] → [vacancy] + In(HCOO)₃. By a learned potential, the surface with 3 HCOO on its In atom and 3 F fewer is metastable by about 1.6 eV.", "r²SCAN+rVV10": 5.17, "HSE06-D3(BJ)": 4.99, "rev-vdW-DF2": 3.96, "ωB97M-V": 5.47}, {"member": "fluorinated bixbyite Y₂O₃(111), with 3.1 F per nm²", "note": "[Y with 3 HCOO] → [vacancy] + Y(HCOO)₃. By a learned potential, the surface with 3 HCOO on its Y atom and 3 F fewer is metastable by about 0.6 eV.", "r²SCAN+rVV10": 7.47, "HSE06-D3(BJ)": 7.37, "rev-vdW-DF2": 6.62, "RPBE": 4.08, "ωB97M-V": 7.78}, {"member": "fluorinated monoclinic HfO₂(-111), with 18.3 F per nm²", "note": "[Hf with 4 HCOO] → [vacancy] + Hf(HCOO)₄. It starts from a rebuilt surface, 1.19 eV below the prepared one in r²SCAN+rVV10, in which the Hf atom has already come out onto the surface, 6.3 Å from its site, and has 6 F as neighbours. An O and an F have also traded sites 8 Å from that atom, which gives 0.2 eV of that gain. With 4 HCOO, 1 of the surface's own O has changed site. That state's energy includes this, on which the methods can differ much. With 4 HCOO, the Hf atom has moved 5.6 Å from its place in the rebuilt surface. The whole face can rebuild to a lower form. Its own record lists a doubt.", "r²SCAN+rVV10": 4.69, "HSE06-D3(BJ)": 4.54, "rev-vdW-DF2": 3.74, "RPBE": 0.56, "ωB97M-V": 4.96}, {"member": "fluorinated monoclinic ZrO₂(-111), with 18.0 F per nm²", "note": "[Zr with 4 HCOO] → [vacancy] + Zr(HCOO)₄. It starts from a rebuilt surface, 0.85 eV below the prepared one in r²SCAN+rVV10, in which the Zr atom has already come out onto the surface, 6.4 Å from its site, and has 6 F as neighbours. An O and an F have also traded sites 8 Å from that atom, which gives 0.2 eV of that gain. With 4 HCOO, 1 of the surface's own O has changed site. That state's energy includes this, on which the methods can differ much. With 4 HCOO, the Zr atom has moved 5.7 Å from its place in the rebuilt surface. The whole face can rebuild to a lower form. Its own record lists a doubt.", "r²SCAN+rVV10": 4.53, "HSE06-D3(BJ)": 4.49, "rev-vdW-DF2": 3.7, "RPBE": 0.52, "ωB97M-V": 4.83}, {"member": "fluorinated rutile SnO₂(110), with 9.3 F per nm²", "note": "[Sn with 4 HCOO] → [vacancy] + Sn(HCOO)₄. With 4 HCOO, 2 of the surface's own O have changed site. That state's energy includes this, on which the methods can differ much. With 4 HCOO, the Sn atom has moved 6.0 Å from its site, and is already partly removed. By a learned potential, the surface with 4 HCOO on its Sn atom and 4 F fewer is metastable by about 4.0 eV. Its own record lists a doubt.", "r²SCAN+rVV10": 3.65, "HSE06-D3(BJ)": 3.72, "rev-vdW-DF2": 2.72, "RPBE": 0.69, "ωB97M-V": 3.92}, {"member": "fluorinated wurtzite ZnO(10-10), with 11.9 F per nm²", "note": "[Zn with 2 HCOO] → [vacancy] + Zn(HCOO)₂. With 2 HCOO, 1 of the surface's own O has changed site. That state's energy includes this, on which the methods can differ much. With 2 HCOO, the Zn atom has moved 4.3 Å from its site, and is already partly removed. Around the vacancy, 1 of the surface's own O has changed site. That state's energy includes this, on which the methods can differ much. The whole face can rebuild to a lower form.", "r²SCAN+rVV10": 3.49, "HSE06-D3(BJ)": 3.14, "rev-vdW-DF2": 2.71, "RPBE": 1.04, "ωB97M-V": 3.41}, {"member": "fluorinated α-Al₂O₃(0001), with 10.2 F per nm²", "note": "[Al with 3 HCOO] → [vacancy] + Al(HCOO)₃. It starts from a rebuilt surface, 0.97 eV below the prepared one in r²SCAN+rVV10, in which the Al atom has moved 5.5 Å and has 3 F and 3 O as neighbours. Its own record lists a doubt.", "r²SCAN+rVV10": 5.19, "HSE06-D3(BJ)": 5.12, "rev-vdW-DF2": 4.59, "RPBE": 2.78, "ωB97M-V": 5.17}, {"member": "fluorinated α-Al₂O₃(0001), with 15.3 F per nm²", "note": "[Al with 3 HCOO] → [vacancy] + Al(HCOO)₃. With 3 HCOO, the Al atom has moved 1.7 Å from its site, and is already partly removed. Its own record lists a doubt.", "r²SCAN+rVV10": 3.6, "HSE06-D3(BJ)": 3.36, "rev-vdW-DF2": 3.01, "RPBE": 0.56, "ωB97M-V": 3.68}, {"member": "fluorinated β-Ga₂O₃(010), with 11.6 F per nm²", "note": "[Ga with 3 HCOO] → [vacancy] + Ga(HCOO)₃. By a learned potential, the surface with 3 HCOO on its Ga atom and 3 F fewer is metastable by about 0.9 eV. In r²SCAN+rVV10 the vacancy can heal by 1.2 eV. The whole face can rebuild to a lower form.", "r²SCAN+rVV10": 5.72, "HSE06-D3(BJ)": 5.15, "rev-vdW-DF2": 4.55, "RPBE": 1.91, "ωB97M-V": 5.72}, {"member": "α-AlF₃(01-12) at its fivefold site", "note": "[Al with 3 HCOO] → [vacancy] + Al(HCOO)₃. With 3 HCOO, 1 of the surface's own F has gone to a new site, and that state's energy includes this, on which the methods can differ much. By a learned potential, the surface with 3 HCOO on its Al atom and 3 F fewer is metastable by about 2.1 eV. In r²SCAN+rVV10 the vacancy can heal by 0.7 eV.", "r²SCAN+rVV10": 5.84, "HSE06-D3(BJ)": 5.14, "rev-vdW-DF2": 4.76, "ωB97M-V": 5.74}, {"member": "α-AlF₃(01-12) at its sixfold site", "note": "[Al with 3 HCOO] → [vacancy] + Al(HCOO)₃. By a learned potential, the surface with 3 HCOO on its Al atom and 3 F fewer is metastable by about 0.8 eV. In r²SCAN+rVV10 the vacancy can heal by 0.8 eV.", "r²SCAN+rVV10": 6.7, "HSE06-D3(BJ)": 6.07, "rev-vdW-DF2": 5.61, "RPBE": 2.85, "ωB97M-V": 6.56}, {"member": "α-AlF₃(01-12) with one added AlF₃ unit", "note": "[Al with 3 HCOO] → [vacancy] + Al(HCOO)₃. With 3 HCOO, the Al atom has moved 3.7 Å from its site.", "r²SCAN+rVV10": 4.85, "HSE06-D3(BJ)": 4.5, "rev-vdW-DF2": 4.22, "RPBE": 2.29, "ωB97M-V": 4.81}, {"member": "α-AlF₃(11-20)", "note": "[Al with 3 HCOO] → [vacancy] + Al(HCOO)₃. By a learned potential, the surface with 3 HCOO on its Al atom and 3 F fewer is metastable by about 0.3 eV. In r²SCAN+rVV10 the vacancy can heal by 0.9 eV.", "r²SCAN+rVV10": 6.23, "HSE06-D3(BJ)": 5.77, "rev-vdW-DF2": 5.3, "RPBE": 2.95, "ωB97M-V": 6.1}, {"member": "β-PbF₂(111)", "note": "[Pb with 2 HCOO] → [vacancy] + Pb(HCOO)₂. With 2 HCOO, 4 of the surface's own F have gone to new sites, and that state's energy includes this, on which the methods can differ much. With a first anionic ligand this site rebuilds locally, which in three cases gained only 0.1 to 0.2 eV in r²SCAN+rVV10. The other methods probably differ mostly over that, and not over the exchange. The vacancy rebuilds likewise. The whole face can rebuild to a lower form. Its own record lists a doubt.", "r²SCAN+rVV10": 2.62, "HSE06-D3(BJ)": 2.53, "rev-vdW-DF2": 2.22, "RPBE": 0.49, "ωB97M-V": 2.7}, {"member": "β-ZrF₄(-111)", "note": "[Zr with 4 HCOO] → [vacancy] + Zr(HCOO)₄. By a learned potential, the surface with 4 HCOO on its Zr atom and 4 F fewer is metastable by about 0.2 eV.", "r²SCAN+rVV10": 3.3, "HSE06-D3(BJ)": 3.15, "rev-vdW-DF2": 2.59, "RPBE": 0.33, "ωB97M-V": 3.32}, {"member": "β-ZrF₄(100)", "note": "[Zr with 4 HCOO] → [vacancy] + Zr(HCOO)₄. By a learned potential, the surface with 4 HCOO on its Zr atom and 4 F fewer is metastable by about 1.4 eV.", "r²SCAN+rVV10": 4.62, "HSE06-D3(BJ)": 4.05, "rev-vdW-DF2": 3.45, "RPBE": -0.11, "ωB97M-V": 4.74}, {"member": "β-ZrF₄(100) with one added ZrF₄ unit", "note": "[Zr with 4 HCOO] → [vacancy] + Zr(HCOO)₄. It starts from a rebuilt surface, 0.06 eV below the prepared one in r²SCAN+rVV10, in which the Zr atom has 6 F as neighbours. HSE06-D3(BJ), rev-vdW-DF2 and above all RPBE put the prepared surface below the rebuilt one, which shifts their values wherever only one side is rebuilt.", "r²SCAN+rVV10": 3.66, "HSE06-D3(BJ)": 3.36, "rev-vdW-DF2": 2.93, "RPBE": 0.39, "ωB97M-V": 3.78}]}, {"quantity": "the energy of the whole removal from this site, in eV", "methods_and_checks": ["A model of a step in thermal atomic layer etching. Materials and reagents are varied systematically, so this pair needn't be a known or workable etch. Each value is the energy of its equation's right side less the left, so a large positive one is a very unfavourable step. What isn't in square brackets is a gas. Each gas is the one written molecule, though some would condense or form dimers, as those of Al and Ga do strongly. Plane-wave PAW DFT, with no zero-point terms. Learned potentials proposed the structures, r²SCAN+rVV10 converged them, and any other method is a single point on those. RPBE has no dispersion term, so can put a state that dispersion binds, as it does a large adsorbed molecule, far too high. This sort missed our check against the temperatures at which chlorosilanes and TiCl₄ begin to etch fluoride powders, which tests only an order. Over 17 cases, the energy of an atom's whole removal from one flat face in r²SCAN+rVV10 put 28 of 38 like pairs (74%) in the measured order, where the mark was 75% and chance gives 50%. Those cases rest on seven slabs, and no other ligand or sort of surface was tested. With two or more ligands on the atom, one search alone can miss a far lower form. "], "members": [{"member": "BaF₂(111)", "note": "[surface] + 2 HCOOH → [vacancy] + Ba(HCOO)₂ + 2 HF.", "r²SCAN+rVV10": 5.59, "HSE06-D3(BJ)": 5.43, "rev-vdW-DF2": 5.23, "RPBE": 4.17, "ωB97M-V": 5.67}, {"member": "CaF₂(111)", "note": "[surface] + 2 HCOOH → [vacancy] + Ca(HCOO)₂ + 2 HF.", "r²SCAN+rVV10": 5.71, "HSE06-D3(BJ)": 5.56, "rev-vdW-DF2": 5.22, "RPBE": 4.19, "ωB97M-V": 5.76}, {"member": "CdF₂(111)", "note": "[surface] + 2 HCOOH → [vacancy] + Cd(HCOO)₂ + 2 HF.", "r²SCAN+rVV10": 3.92, "HSE06-D3(BJ)": 3.41, "rev-vdW-DF2": 3.1, "RPBE": 1.92, "ωB97M-V": 3.88}, {"member": "GaF₃(01-12) at its fivefold site", "note": "[surface] + 3 HCOOH → [vacancy] + Ga(HCOO)₃ + 3 HF. In r²SCAN+rVV10 the vacancy can heal by 1.1 eV.", "r²SCAN+rVV10": 4.03, "HSE06-D3(BJ)": 3.64, "rev-vdW-DF2": 3.21, "RPBE": 2.18, "ωB97M-V": 3.9}, {"member": "GaF₃(01-12) at its sixfold site", "note": "[surface] + 3 HCOOH → [vacancy] + Ga(HCOO)₃ + 3 HF. In r²SCAN+rVV10 the vacancy can heal by 1.0 eV.", "r²SCAN+rVV10": 3.94, "HSE06-D3(BJ)": 3.52, "rev-vdW-DF2": 3.1, "RPBE": 1.96, "ωB97M-V": 3.74}, {"member": "GaF₃(01-12) with one added GaF₃ unit", "note": "[surface] + 3 HCOOH → [vacancy] + Ga(HCOO)₃ + 3 HF.", "r²SCAN+rVV10": 2.27, "HSE06-D3(BJ)": 1.9, "rev-vdW-DF2": 1.63, "RPBE": 0.85, "ωB97M-V": 2.15}, {"member": "HfF₄(100)", "note": "[surface] + 4 HCOOH → [vacancy] + Hf(HCOO)₄ + 4 HF.", "r²SCAN+rVV10": 4.24, "HSE06-D3(BJ)": 3.96, "rev-vdW-DF2": 3.61, "RPBE": 2.51, "ωB97M-V": 4.17}, {"member": "HfF₄(100) with one added HfF₄ unit", "note": "[surface] + 4 HCOOH → [vacancy] + Hf(HCOO)₄ + 4 HF. It starts from a rebuilt surface, 0.09 eV below the prepared one in r²SCAN+rVV10, in which the Hf atom has 6 F as neighbours. HSE06-D3(BJ), rev-vdW-DF2 and above all RPBE put the prepared surface below the rebuilt one, which shifts their values wherever only one side is rebuilt.", "r²SCAN+rVV10": 2.8, "HSE06-D3(BJ)": 2.34, "rev-vdW-DF2": 2.18, "ωB97M-V": 2.75}, {"member": "InF₃(01-12)", "note": "[surface] + 3 HCOOH → [vacancy] + In(HCOO)₃ + 3 HF.", "r²SCAN+rVV10": 3.33, "HSE06-D3(BJ)": 3.02, "rev-vdW-DF2": 2.56, "RPBE": 1.63, "ωB97M-V": 3.24}, {"member": "LaF₃(0001)", "note": "[surface] + 3 HCOOH → [vacancy] + La(HCOO)₃ + 3 HF.", "r²SCAN+rVV10": 6.1, "HSE06-D3(BJ)": 5.6, "rev-vdW-DF2": 5.28, "RPBE": 3.34, "ωB97M-V": 6.18}, {"member": "LiF(100)", "note": "[surface] + HCOOH → [vacancy] + Li(HCOO) + HF.", "r²SCAN+rVV10": 3.74, "HSE06-D3(BJ)": 3.77, "rev-vdW-DF2": 3.43, "RPBE": 2.89, "ωB97M-V": 3.65}, {"member": "MgF₂(110)", "note": "[surface] + 2 HCOOH → [vacancy] + Mg(HCOO)₂ + 2 HF. In r²SCAN+rVV10 the vacancy can heal by 1.0 eV.", "r²SCAN+rVV10": 5.31, "HSE06-D3(BJ)": 5.05, "rev-vdW-DF2": 4.7, "RPBE": 3.76, "ωB97M-V": 5.11}, {"member": "NiF₂(110)", "note": "[surface] + 2 HCOOH → [vacancy] + Ni(HCOO)₂ + 2 HF. In r²SCAN+rVV10 another spin of Ni(HCOO)₂ lies within 0.3 eV, which the other methods didn't calculate and may prefer. In r²SCAN+rVV10 the vacancy can heal by 0.9 eV. HSE06-D3(BJ) is less sure here.", "r²SCAN+rVV10": 4.7, "HSE06-D3(BJ)": 4.3, "rev-vdW-DF2": 3.52, "RPBE": 2.34, "ωB97M-V": 4.71}, {"member": "ScF₃(100) at its fivefold site", "note": "[surface] + 3 HCOOH → [vacancy] + Sc(HCOO)₃ + 3 HF. In r²SCAN+rVV10 the vacancy can heal by 0.5 eV. Its own record lists a doubt.", "r²SCAN+rVV10": 4.66, "HSE06-D3(BJ)": 5.16, "rev-vdW-DF2": 4.63, "RPBE": 4.82, "ωB97M-V": 4.67}, {"member": "ScF₃(100) at its sixfold site", "note": "[surface] + 3 HCOOH → [vacancy] + Sc(HCOO)₃ + 3 HF. Its own record lists a doubt.", "r²SCAN+rVV10": 4.19, "HSE06-D3(BJ)": 4.71, "rev-vdW-DF2": 4.2, "RPBE": 4.45, "ωB97M-V": 4.17}, {"member": "SnF₄(001)", "note": "[surface] + 4 HCOOH → [vacancy] + Sn(HCOO)₄ + 4 HF.", "r²SCAN+rVV10": 4.0, "HSE06-D3(BJ)": 3.75, "rev-vdW-DF2": 2.9, "RPBE": 1.85, "ωB97M-V": 3.89}, {"member": "SrF₂(111)", "note": "[surface] + 2 HCOOH → [vacancy] + Sr(HCOO)₂ + 2 HF.", "r²SCAN+rVV10": 5.98, "HSE06-D3(BJ)": 5.81, "rev-vdW-DF2": 5.56, "RPBE": 4.53, "ωB97M-V": 6.0}, {"member": "YF₃(010)", "note": "[surface] + 3 HCOOH → [vacancy] + Y(HCOO)₃ + 3 HF.", "r²SCAN+rVV10": 5.94, "HSE06-D3(BJ)": 5.34, "rev-vdW-DF2": 5.17, "RPBE": 3.44, "ωB97M-V": 5.98}, {"member": "ZnF₂(110)", "note": "[surface] + 2 HCOOH → [vacancy] + Zn(HCOO)₂ + 2 HF. In r²SCAN+rVV10 the vacancy can heal by 0.7 eV.", "r²SCAN+rVV10": 3.51, "HSE06-D3(BJ)": 3.08, "rev-vdW-DF2": 2.75, "RPBE": 1.66, "ωB97M-V": 3.34}, {"member": "ZnF₂(110) with one added ZnF₂ unit", "note": "[surface] + 2 HCOOH → [vacancy] + Zn(HCOO)₂ + 2 HF.", "r²SCAN+rVV10": 2.04, "HSE06-D3(BJ)": 1.65, "rev-vdW-DF2": 1.44, "RPBE": 0.55, "ωB97M-V": 1.89}, {"member": "amorphous AlF₃", "note": "[surface] + 3 HCOOH → [vacancy] + Al(HCOO)₃ + 3 HF. Its own record lists a doubt.", "r²SCAN+rVV10": 4.18, "HSE06-D3(BJ)": 3.77, "rev-vdW-DF2": 3.7, "RPBE": 2.81, "ωB97M-V": 4.01}, {"member": "amorphous AlOF", "note": "[surface] + 3 HCOOH → [vacancy] + Al(HCOO)₃ + 3 HF. It starts from a rebuilt surface, 0.21 eV below the prepared one in r²SCAN+rVV10, in which the Al atom has 4 F and 2 O as neighbours. An O and an F have also traded sites about 5 Å from that atom, which gives 0.05 eV of that gain. Around the vacancy, 1 of the surface's own O has changed site. That state's energy includes this, on which the methods can differ much. In r²SCAN+rVV10 the vacancy can heal by 0.8 eV. Its own record lists a doubt.", "r²SCAN+rVV10": 5.36, "HSE06-D3(BJ)": 5.08, "rev-vdW-DF2": 4.6, "RPBE": 3.17, "ωB97M-V": 5.22}, {"member": "amorphous Al₂O₃ with 7.2 F per nm²", "note": "[surface] + 3 HCOOH → [vacancy] + Al(HCOO)₃ + 3 HF. The whole face can rebuild to a lower form. Its own record lists a doubt.", "r²SCAN+rVV10": 3.11, "HSE06-D3(BJ)": 3.06, "rev-vdW-DF2": 2.78, "RPBE": 2.13, "ωB97M-V": 2.97}, {"member": "amorphous GaF₃", "note": "[surface] + 3 HCOOH → [vacancy] + Ga(HCOO)₃ + 3 HF. In r²SCAN+rVV10 the vacancy can heal by 0.1 eV. Its own record lists a doubt.", "r²SCAN+rVV10": 2.37, "HSE06-D3(BJ)": 2.19, "RPBE": 1.59, "ωB97M-V": 2.33}, {"member": "amorphous HfF₄", "note": "[surface] + 4 HCOOH → [vacancy] + Hf(HCOO)₄ + 4 HF. Its own record lists a doubt.", "r²SCAN+rVV10": 3.59, "HSE06-D3(BJ)": 3.46, "rev-vdW-DF2": 3.14, "RPBE": 2.42, "ωB97M-V": 3.54}, {"member": "amorphous HfOF₂", "note": "[surface] + 4 HCOOH → [vacancy] + Hf(HCOO)₄ + 4 HF. It starts from a rebuilt surface, 0.24 eV below the prepared one in r²SCAN+rVV10, in which the Hf atom has moved 2.1 Å and has 6 F and 1 O as neighbours. Its own record lists a doubt.", "r²SCAN+rVV10": 3.78, "HSE06-D3(BJ)": 3.38, "rev-vdW-DF2": 3.17, "ωB97M-V": 3.77}, {"member": "amorphous HfO₂ with 6.7 F per nm²", "note": "[surface] + 4 HCOOH → [vacancy] + Hf(HCOO)₄ + 4 HF. It starts from a rebuilt surface, 0.21 eV below the prepared one in r²SCAN+rVV10, in which the Hf atom has 5 F and 1 O as neighbours. An O and an F beside that atom have traded sites. Around the vacancy, 1 of the surface's own O has changed site. That state's energy includes this, on which the methods can differ much. The whole face can rebuild to a lower form. Its own record lists a doubt.", "r²SCAN+rVV10": 5.12, "HSE06-D3(BJ)": 5.0, "rev-vdW-DF2": 4.55, "RPBE": 3.68, "ωB97M-V": 5.14}, {"member": "fluorinated anatase TiO₂(101), with 10.3 F per nm²", "note": "[surface] + 4 HCOOH → [vacancy] + Ti(HCOO)₄ + 4 HF. Around the vacancy, 1 of the surface's own O has changed site. That state's energy includes this, on which the methods can differ much.", "r²SCAN+rVV10": 5.01, "HSE06-D3(BJ)": 5.29, "rev-vdW-DF2": 4.53, "RPBE": 3.72, "ωB97M-V": 5.12}, {"member": "fluorinated bixbyite In₂O₃(111), with 3.4 F per nm²", "note": "[surface] + 3 HCOOH → [vacancy] + In(HCOO)₃ + 3 HF.", "r²SCAN+rVV10": 5.12, "HSE06-D3(BJ)": 4.79, "rev-vdW-DF2": 4.25, "RPBE": 3.02, "ωB97M-V": 5.25}, {"member": "fluorinated bixbyite Y₂O₃(111), with 3.1 F per nm²", "note": "[surface] + 3 HCOOH → [vacancy] + Y(HCOO)₃ + 3 HF.", "r²SCAN+rVV10": 7.94, "HSE06-D3(BJ)": 7.68, "rev-vdW-DF2": 7.24, "RPBE": 5.77, "ωB97M-V": 8.16}, {"member": "fluorinated monoclinic HfO₂(-111), with 18.3 F per nm²", "note": "[surface] + 4 HCOOH → [vacancy] + Hf(HCOO)₄ + 4 HF. It starts from a rebuilt surface, 1.19 eV below the prepared one in r²SCAN+rVV10, in which the Hf atom has already come out onto the surface, 6.3 Å from its site, and has 6 F as neighbours. An O and an F have also traded sites 8 Å from that atom, which gives 0.2 eV of that gain. The whole face can rebuild to a lower form. Its own record lists a doubt.", "r²SCAN+rVV10": 3.37, "HSE06-D3(BJ)": 3.32, "rev-vdW-DF2": 3.11, "RPBE": 2.74, "ωB97M-V": 3.35}, {"member": "fluorinated monoclinic ZrO₂(-111), with 18.0 F per nm²", "note": "[surface] + 4 HCOOH → [vacancy] + Zr(HCOO)₄ + 4 HF. It starts from a rebuilt surface, 0.85 eV below the prepared one in r²SCAN+rVV10, in which the Zr atom has already come out onto the surface, 6.4 Å from its site, and has 6 F as neighbours. An O and an F have also traded sites 8 Å from that atom, which gives 0.2 eV of that gain. The whole face can rebuild to a lower form. Its own record lists a doubt.", "r²SCAN+rVV10": 3.39, "HSE06-D3(BJ)": 3.35, "rev-vdW-DF2": 3.14, "RPBE": 2.74, "ωB97M-V": 3.39}, {"member": "fluorinated rutile SnO₂(110), with 9.3 F per nm²", "note": "[surface] + 4 HCOOH → [vacancy] + Sn(HCOO)₄ + 4 HF. Its own record lists a doubt.", "r²SCAN+rVV10": 5.39, "HSE06-D3(BJ)": 5.44, "rev-vdW-DF2": 4.31, "RPBE": 3.05, "ωB97M-V": 5.58}, {"member": "fluorinated wurtzite ZnO(10-10), with 11.9 F per nm²", "note": "[surface] + 2 HCOOH → [vacancy] + Zn(HCOO)₂ + 2 HF. Around the vacancy, 1 of the surface's own O has changed site. That state's energy includes this, on which the methods can differ much. The whole face can rebuild to a lower form.", "r²SCAN+rVV10": 2.24, "HSE06-D3(BJ)": 2.08, "rev-vdW-DF2": 1.87, "ωB97M-V": 2.17}, {"member": "fluorinated α-Al₂O₃(0001), with 10.2 F per nm²", "note": "[surface] + 3 HCOOH → [vacancy] + Al(HCOO)₃ + 3 HF. It starts from a rebuilt surface, 0.97 eV below the prepared one in r²SCAN+rVV10, in which the Al atom has moved 5.5 Å and has 3 F and 3 O as neighbours. Its own record lists a doubt.", "r²SCAN+rVV10": 4.25, "HSE06-D3(BJ)": 4.13, "rev-vdW-DF2": 3.9, "RPBE": 3.24, "ωB97M-V": 4.12}, {"member": "fluorinated α-Al₂O₃(0001), with 15.3 F per nm²", "note": "[surface] + 3 HCOOH → [vacancy] + Al(HCOO)₃ + 3 HF. Its own record lists a doubt.", "r²SCAN+rVV10": 4.65, "HSE06-D3(BJ)": 4.45, "rev-vdW-DF2": 4.02, "RPBE": 2.83, "ωB97M-V": 4.48}, {"member": "fluorinated β-Ga₂O₃(010), with 11.6 F per nm²", "note": "[surface] + 3 HCOOH → [vacancy] + Ga(HCOO)₃ + 3 HF. In r²SCAN+rVV10 the vacancy can heal by 1.2 eV. The whole face can rebuild to a lower form.", "r²SCAN+rVV10": 4.24, "HSE06-D3(BJ)": 3.76, "rev-vdW-DF2": 3.46, "RPBE": 2.11, "ωB97M-V": 4.25}, {"member": "α-AlF₃(01-12) at its fivefold site", "note": "[surface] + 3 HCOOH → [vacancy] + Al(HCOO)₃ + 3 HF. In r²SCAN+rVV10 the vacancy can heal by 0.7 eV.", "r²SCAN+rVV10": 5.49, "HSE06-D3(BJ)": 5.08, "rev-vdW-DF2": 4.77, "RPBE": 3.61, "ωB97M-V": 5.28}, {"member": "α-AlF₃(01-12) at its sixfold site", "note": "[surface] + 3 HCOOH → [vacancy] + Al(HCOO)₃ + 3 HF. In r²SCAN+rVV10 the vacancy can heal by 0.8 eV.", "r²SCAN+rVV10": 5.55, "HSE06-D3(BJ)": 5.15, "rev-vdW-DF2": 4.83, "RPBE": 3.7, "ωB97M-V": 5.34}, {"member": "α-AlF₃(01-12) with one added AlF₃ unit", "note": "[surface] + 3 HCOOH → [vacancy] + Al(HCOO)₃ + 3 HF.", "r²SCAN+rVV10": 3.3, "HSE06-D3(BJ)": 3.04, "rev-vdW-DF2": 2.87, "RPBE": 2.19, "ωB97M-V": 3.13}, {"member": "α-AlF₃(11-20)", "note": "[surface] + 3 HCOOH → [vacancy] + Al(HCOO)₃ + 3 HF. In r²SCAN+rVV10 the vacancy can heal by 0.9 eV.", "r²SCAN+rVV10": 4.07, "HSE06-D3(BJ)": 3.75, "rev-vdW-DF2": 3.54, "RPBE": 2.61, "ωB97M-V": 3.87}, {"member": "β-PbF₂(111)", "note": "[surface] + 2 HCOOH → [vacancy] + Pb(HCOO)₂ + 2 HF. With a first anionic ligand this site rebuilds locally, which in three cases gained only 0.1 to 0.2 eV in r²SCAN+rVV10. The other methods probably differ mostly over that, and not over the exchange. The vacancy rebuilds likewise. The whole face can rebuild to a lower form. Its own record lists a doubt.", "r²SCAN+rVV10": 2.37, "HSE06-D3(BJ)": 2.78, "rev-vdW-DF2": 2.94, "RPBE": 2.82, "ωB97M-V": 2.49}, {"member": "β-ZrF₄(-111)", "note": "[surface] + 4 HCOOH → [vacancy] + Zr(HCOO)₄ + 4 HF.", "r²SCAN+rVV10": 3.48, "HSE06-D3(BJ)": 3.31, "rev-vdW-DF2": 3.06, "RPBE": 2.37, "ωB97M-V": 3.43}, {"member": "β-ZrF₄(100)", "note": "[surface] + 4 HCOOH → [vacancy] + Zr(HCOO)₄ + 4 HF.", "r²SCAN+rVV10": 4.18, "HSE06-D3(BJ)": 3.99, "rev-vdW-DF2": 3.6, "RPBE": 2.5, "ωB97M-V": 4.18}, {"member": "β-ZrF₄(100) with one added ZrF₄ unit", "note": "[surface] + 4 HCOOH → [vacancy] + Zr(HCOO)₄ + 4 HF. It starts from a rebuilt surface, 0.06 eV below the prepared one in r²SCAN+rVV10, in which the Zr atom has 6 F as neighbours. HSE06-D3(BJ), rev-vdW-DF2 and above all RPBE put the prepared surface below the rebuilt one, which shifts their values wherever only one side is rebuilt.", "r²SCAN+rVV10": 2.83, "HSE06-D3(BJ)": 2.43, "rev-vdW-DF2": 2.25, "ωB97M-V": 2.8}]}, {"quantity": "the energy of the whole removal from the bulk crystal, in eV", "methods_and_checks": ["A model of a step in thermal atomic layer etching. Materials and reagents are varied systematically, so this pair needn't be a known or workable etch. Each value is the energy of its equation's right side less the left, so a large positive one is a very unfavourable step. What isn't in square brackets is a gas. Each gas is the one written molecule, though some would condense or form dimers, as those of Al and Ga do strongly. Plane-wave PAW DFT, with no zero-point terms. Learned potentials proposed the structures, r²SCAN+rVV10 converged them, and any other method is a single point on those. RPBE has no dispersion term, so can put a state that dispersion binds, as it does a large adsorbed molecule, far too high. This sort missed our check against the temperatures at which chlorosilanes and TiCl₄ begin to etch fluoride powders, which tests only an order. Over 17 cases, the energy of an atom's whole removal from one flat face in r²SCAN+rVV10 put 28 of 38 like pairs (74%) in the measured order, where the mark was 75% and chance gives 50%. Those cases rest on seven slabs, and no other ligand or sort of surface was tested. With two or more ligands on the atom, one search alone can miss a far lower form. "], "members": [{"member": "BaF₂(111)", "note": "[Ba's share of the crystal] + 2 HCOOH → Ba(HCOO)₂ + 2 HF. It doesn't depend on the face.", "r²SCAN+rVV10": 3.64, "HSE06-D3(BJ)": 3.58, "rev-vdW-DF2": 3.42, "RPBE": 2.66, "ωB97M-V": 3.63}, {"member": "CaF₂(111)", "note": "[Ca's share of the crystal] + 2 HCOOH → Ca(HCOO)₂ + 2 HF. It doesn't depend on the face.", "r²SCAN+rVV10": 3.77, "HSE06-D3(BJ)": 3.68, "rev-vdW-DF2": 3.43, "RPBE": 2.63, "ωB97M-V": 3.7}, {"member": "CdF₂(111)", "note": "[Cd's share of the crystal] + 2 HCOOH → Cd(HCOO)₂ + 2 HF. It doesn't depend on the face.", "r²SCAN+rVV10": 2.45, "HSE06-D3(BJ)": 2.14, "rev-vdW-DF2": 1.84, "RPBE": 1.01, "ωB97M-V": 2.37}, {"member": "GaF₃(01-12) at its fivefold site", "note": "[Ga's share of the crystal] + 3 HCOOH → Ga(HCOO)₃ + 3 HF. It doesn't depend on the face.", "r²SCAN+rVV10": 2.2, "HSE06-D3(BJ)": 1.94, "rev-vdW-DF2": 1.69, "RPBE": 1.04, "ωB97M-V": 2.1}, {"member": "GaF₃(01-12) at its sixfold site", "note": "[Ga's share of the crystal] + 3 HCOOH → Ga(HCOO)₃ + 3 HF. It doesn't depend on the face.", "r²SCAN+rVV10": 2.2, "HSE06-D3(BJ)": 1.94, "rev-vdW-DF2": 1.69, "RPBE": 1.04, "ωB97M-V": 2.1}, {"member": "GaF₃(01-12) with one added GaF₃ unit", "note": "[Ga's share of the crystal] + 3 HCOOH → Ga(HCOO)₃ + 3 HF. It doesn't depend on the face.", "r²SCAN+rVV10": 2.2, "HSE06-D3(BJ)": 1.94, "rev-vdW-DF2": 1.69, "RPBE": 1.04, "ωB97M-V": 2.1}, {"member": "HfF₄(100)", "note": "[Hf's share of the crystal] + 4 HCOOH → Hf(HCOO)₄ + 4 HF. It doesn't depend on the face.", "r²SCAN+rVV10": 3.32, "HSE06-D3(BJ)": 3.12, "rev-vdW-DF2": 2.89, "RPBE": 2.19, "ωB97M-V": 3.25}, {"member": "HfF₄(100) with one added HfF₄ unit", "note": "[Hf's share of the crystal] + 4 HCOOH → Hf(HCOO)₄ + 4 HF. It doesn't depend on the face.", "r²SCAN+rVV10": 3.32, "HSE06-D3(BJ)": 3.12, "rev-vdW-DF2": 2.89, "RPBE": 2.19, "ωB97M-V": 3.25}, {"member": "InF₃(01-12)", "note": "[In's share of the crystal] + 3 HCOOH → In(HCOO)₃ + 3 HF. It doesn't depend on the face.", "r²SCAN+rVV10": 2.14, "HSE06-D3(BJ)": 1.94, "rev-vdW-DF2": 1.65, "RPBE": 1.09, "ωB97M-V": 2.08}, {"member": "LaF₃(0001)", "note": "[La's share of the crystal] + 3 HCOOH → La(HCOO)₃ + 3 HF. It doesn't depend on the face.", "r²SCAN+rVV10": 4.36, "HSE06-D3(BJ)": 4.13, "rev-vdW-DF2": 3.89, "RPBE": 2.67, "ωB97M-V": 4.41}, {"member": "LiF(100)", "note": "[Li's share of the crystal] + HCOOH → Li(HCOO) + HF. It doesn't depend on the face.", "r²SCAN+rVV10": 2.58, "HSE06-D3(BJ)": 2.67, "rev-vdW-DF2": 2.37, "RPBE": 1.98, "ωB97M-V": 2.51}, {"member": "MgF₂(110)", "note": "[Mg's share of the crystal] + 2 HCOOH → Mg(HCOO)₂ + 2 HF. It doesn't depend on the face.", "r²SCAN+rVV10": 3.48, "HSE06-D3(BJ)": 3.34, "rev-vdW-DF2": 3.1, "RPBE": 2.42, "ωB97M-V": 3.33}, {"member": "NiF₂(110)", "note": "[Ni's share of the crystal] + 2 HCOOH → Ni(HCOO)₂ + 2 HF. In r²SCAN+rVV10 another spin of Ni(HCOO)₂ lies within 0.3 eV, which the other methods didn't calculate and may prefer. It doesn't depend on the face.", "r²SCAN+rVV10": 2.73, "HSE06-D3(BJ)": 2.48, "rev-vdW-DF2": 2.0, "RPBE": 1.25, "ωB97M-V": 2.72}, {"member": "ScF₃(100) at its fivefold site", "note": "[Sc's share of the crystal] + 3 HCOOH → Sc(HCOO)₃ + 3 HF. It doesn't depend on the face. Its own record lists a doubt.", "r²SCAN+rVV10": 3.38, "HSE06-D3(BJ)": 3.33, "rev-vdW-DF2": 3.12, "RPBE": 2.73, "ωB97M-V": 3.37}, {"member": "ScF₃(100) at its sixfold site", "note": "[Sc's share of the crystal] + 3 HCOOH → Sc(HCOO)₃ + 3 HF. It doesn't depend on the face. Its own record lists a doubt.", "r²SCAN+rVV10": 3.38, "HSE06-D3(BJ)": 3.33, "rev-vdW-DF2": 3.12, "RPBE": 2.73, "ωB97M-V": 3.37}, {"member": "SnF₄(001)", "note": "[Sn's share of the crystal] + 4 HCOOH → Sn(HCOO)₄ + 4 HF. It doesn't depend on the face.", "r²SCAN+rVV10": 1.57, "HSE06-D3(BJ)": 1.45, "rev-vdW-DF2": 1.09, "RPBE": 0.67, "ωB97M-V": 1.56}, {"member": "SrF₂(111)", "note": "[Sr's share of the crystal] + 2 HCOOH → Sr(HCOO)₂ + 2 HF. It doesn't depend on the face.", "r²SCAN+rVV10": 3.83, "HSE06-D3(BJ)": 3.74, "rev-vdW-DF2": 3.54, "RPBE": 2.77, "ωB97M-V": 3.76}, {"member": "YF₃(010)", "note": "[Y's share of the crystal] + 3 HCOOH → Y(HCOO)₃ + 3 HF. It doesn't depend on the face.", "r²SCAN+rVV10": 4.19, "HSE06-D3(BJ)": 3.87, "rev-vdW-DF2": 3.69, "RPBE": 2.55, "ωB97M-V": 4.14}, {"member": "ZnF₂(110)", "note": "[Zn's share of the crystal] + 2 HCOOH → Zn(HCOO)₂ + 2 HF. It doesn't depend on the face.", "r²SCAN+rVV10": 2.33, "HSE06-D3(BJ)": 2.07, "RPBE": 1.1, "ωB97M-V": 2.21}, {"member": "ZnF₂(110) with one added ZnF₂ unit", "note": "[Zn's share of the crystal] + 2 HCOOH → Zn(HCOO)₂ + 2 HF. It doesn't depend on the face.", "r²SCAN+rVV10": 2.33, "HSE06-D3(BJ)": 2.07, "RPBE": 1.1, "ωB97M-V": 2.21}, {"member": "α-AlF₃(01-12) at its fivefold site", "note": "[Al's share of the crystal] + 3 HCOOH → Al(HCOO)₃ + 3 HF. It doesn't depend on the face.", "r²SCAN+rVV10": 3.22, "HSE06-D3(BJ)": 2.98, "rev-vdW-DF2": 2.85, "RPBE": 2.19, "ωB97M-V": 3.07}, {"member": "α-AlF₃(01-12) at its sixfold site", "note": "[Al's share of the crystal] + 3 HCOOH → Al(HCOO)₃ + 3 HF. It doesn't depend on the face.", "r²SCAN+rVV10": 3.22, "HSE06-D3(BJ)": 2.98, "rev-vdW-DF2": 2.85, "RPBE": 2.19, "ωB97M-V": 3.07}, {"member": "α-AlF₃(01-12) with one added AlF₃ unit", "note": "[Al's share of the crystal] + 3 HCOOH → Al(HCOO)₃ + 3 HF. It doesn't depend on the face.", "r²SCAN+rVV10": 3.22, "HSE06-D3(BJ)": 2.98, "rev-vdW-DF2": 2.85, "RPBE": 2.19, "ωB97M-V": 3.07}, {"member": "α-AlF₃(11-20)", "note": "[Al's share of the crystal] + 3 HCOOH → Al(HCOO)₃ + 3 HF. It doesn't depend on the face.", "r²SCAN+rVV10": 3.22, "HSE06-D3(BJ)": 2.98, "rev-vdW-DF2": 2.85, "RPBE": 2.19, "ωB97M-V": 3.07}, {"member": "β-PbF₂(111)", "note": "[Pb's share of the crystal] + 2 HCOOH → Pb(HCOO)₂ + 2 HF. It doesn't depend on the face. Its own record lists a doubt.", "r²SCAN+rVV10": 2.1, "HSE06-D3(BJ)": 2.04, "rev-vdW-DF2": 1.92, "RPBE": 1.28, "ωB97M-V": 2.11}, {"member": "β-ZrF₄(-111)", "note": "[Zr's share of the crystal] + 4 HCOOH → Zr(HCOO)₄ + 4 HF. It doesn't depend on the face.", "r²SCAN+rVV10": 3.32, "HSE06-D3(BJ)": 3.17, "rev-vdW-DF2": 2.93, "RPBE": 2.22, "ωB97M-V": 3.31}, {"member": "β-ZrF₄(100)", "note": "[Zr's share of the crystal] + 4 HCOOH → Zr(HCOO)₄ + 4 HF. It doesn't depend on the face.", "r²SCAN+rVV10": 3.32, "HSE06-D3(BJ)": 3.17, "rev-vdW-DF2": 2.93, "RPBE": 2.22, "ωB97M-V": 3.31}, {"member": "β-ZrF₄(100) with one added ZrF₄ unit", "note": "[Zr's share of the crystal] + 4 HCOOH → Zr(HCOO)₄ + 4 HF. It doesn't depend on the face.", "r²SCAN+rVV10": 3.32, "HSE06-D3(BJ)": 3.17, "rev-vdW-DF2": 2.93, "RPBE": 2.22, "ωB97M-V": 3.31}]}]}